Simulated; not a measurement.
{"material": "MoRh₃ on GaN(000-1)", "family": "contacts to nitride semiconductors", "design": {"semiconductor": "GaN", "face": "(000-1)", "contact": "MoRh3"}, "name": "MoRh₃ on GaN(000-1)", "semiconductor": "GaN", "semiconductor_face": "(000-1)", "contact": "MoRh3", "contact_structure": "relaxed from COD 1523677", "contact_space_group": "P6_3/mmc", "spin": "none, so any magnetic order is left out", "terminating_element": null, "segregated_element": null, "method": "Periodic cells of alternating semiconductor and contact, each with two interfaces and its own orientation of the contact, which takes the strain. The learned potential PET-MAD chose each cell's endings and arrangement. Our DFT code then relaxed all but the semiconductor's middle in r²SCAN (PAW, 480 eV). A barrier joins r²SCAN's Fermi level to the bulk's HSE06 band edges through the electrostatic potential in that middle, with spin–orbit coupling in the valence edge. It is the named face's, and the interface energy is the mean of that face's and the opposite one's. The interface energy is against the bulk semiconductor and the strained contact, whose strain energy is the learned potential's, at the chemical potentials given, which are in the middle of any range that is left free, and against the pure element for any added atoms. That with no reservoir has each cell at the potentials that favour it least, of those that the two crystals allow. A relaxation has settled once its forces are under 0.12 eV/Å and the next step promises under 0.03 eV, or once they are under 0.35 eV/Å and two steps have gained under 0.03 eV.", "check_against_measurements": {"summary": "This method failed its comparison with measurements on such contacts. Against published electron barriers of 13 contacts on GaN and AlN, it was 1.16 eV off (root mean square), though studies of n-type and p-type layers differ by more than that among themselves. Within one study, the difference between two contacts was 1.00 eV off, which is worse than the 0.42 eV of predicting none. AlGaN₂, BN, most compounds and interface energies are unchecked. That comparison came before the search was made to favour stoichiometric faces, and a rerun of most of its cases was still worse than predicting none. The calculated gaps of GaN and AlN are 3.15 and 5.61 eV, against a measured 3.43 (Liu et al., MRS Proceedings) and 6.02 (Physical Review B 82, 075208, 2010). So these values are this method's, and aren't known to be a real contact's.", "properties": {}}, "notes": ["on this polar face the barrier is rough, as the potential's slope in the semiconductor's middle is followed in a straight line to the face", "every interface is clean and at 0 K; the search lets the outer 3 to 4 Å of each crystal mix, which for a reactive metal can take up most or all of the contact, as that may be only 11 Å thick", "the search is short and can miss the lowest arrangement, and the barriers have no image lowering or band bending", "the k-mesh is shifted to leave out the zone's centre, so states at a band's very edge aren't sampled; a negative barrier means that the Fermi level lies in the band, and its size is rough", "VASP supplied the band edges' small steps from the k-mesh to the true extrema, and the spin–orbit shift", "in choosing the cells, any more or less N than a stoichiometric face has was priced at whichever end of the semiconductor's range of chemical potentials favours it least", "the search could add or remove outer atoms, so the element that meets the contact needn't be the one that usually ends this face"], "caution": "Some of these results are doubtful; see the notes after them.", "electron_barrier_eV": 1.51, "hole_barrier_eV": 1.65, "hse06_band_gap_eV": 3.15, "interface_energy_J_per_m2": 1.27, "interface_energy_with_no_reservoir_J_per_m2": 2.07, "values_are": "means over the cells", "cells_without_a_result": 0, "barrier_standard_error_eV": 0.27, "barrier_standard_error_is": "from the 0.27 eV by which such a contact's cells usually scatter", "chemical_potentials_against_the_elements_eV": {"Ga": -0.65, "N": -0.65, "Mo": -0.52, "Rh": -0.17}, "cells": [{"contact_face": "(0001)", "contact_strains_percent": [1.1, 1.1], "area_angstrom2": 26.4, "formula": "Ga27Mo7N24Rh25", "electron_barrier_eV": 1.51, "hole_barrier_eV": 1.65, "interface_energy_J_per_m2": 1.27, "rough_electron_barrier_at_the_opposite_face_eV": 1.51, "k_mesh": [6, 6, 1], "largest_force_eV_per_angstrom": 0.048, "relaxation_settled": true, "thickest_mixed_layer_angstrom": 2.1, "contact_atoms": 32, "contact_atoms_over_3.6_angstrom_from_the_semiconductors": 20, "structure_from_the_learned_potential": {"lattice_angstrom": [[4.783, 2.761, 0.0], [-4.783, 2.761, 0.0], [1.613, -1.267, 40.225]], "species": ["Mo", "Rh", "Rh", "Rh", "Rh", "Rh", "Rh", "Mo", "Ga", "Ga", "Ga", "N", "N", "N", "Ga", "Ga", "Ga", "N", "N", "N", "Ga", "Ga", "Ga", "N", "N", "N", "Ga", "Ga", "Ga", "N", "N", "N", "Ga", "Ga", "Ga", "N", "N", "N", "Ga", "Ga", "Ga", "N", "N", "N", "Ga", "Ga", "Ga", "N", "N", "N", "Ga", "Ga", "Ga", "N", "N", "N", "Ga", "Ga", "Rh", "Rh", "Rh", "Rh", "Ga", "Mo", "Rh", "Rh", "Rh", "Mo", "Rh", "Rh", "Rh", "Mo", "Rh", "Rh", "Rh", "Mo", "Rh", "Rh", "Rh", "Mo", "Rh", "Rh", "Rh"], "cartesian_positions_angstrom": [[-1.592, 0.921, -15.181], [-3.991, 2.314, -15.247], [0.818, 2.3, -15.246], [-1.601, 3.665, -15.246], [1.604, 3.703, -13.108], [3.965, 2.295, -13.108], [-0.777, 2.282, -13.107], [-3.187, 3.68, -13.166], [1.618, 2.78, -10.735], [-1.585, 2.728, -10.735], [4.755, 2.767, -10.738], [1.596, 0.917, -10.114], [0.001, 3.679, -10.055], [3.19, 3.678, -10.001], [1.595, 0.917, -8.114], [0.001, 3.679, -8.098], [-1.594, 0.917, -8.073], [-4.774, 2.757, -7.464], [-1.598, 2.766, -7.464], [1.589, 2.75, -7.464], [-1.595, 2.764, -5.506], [0.005, -0.001, -5.506], [1.593, 2.758, -5.507], [-3.188, 3.681, -4.87], [3.189, 3.68, -4.877], [0.0, 3.68, -4.873], [-3.188, 3.682, -2.917], [3.188, 3.682, -2.917], [0.0, 3.682, -2.917], [-1.594, 2.761, -2.277], [0.0, 0.0, -2.277], [1.594, 2.761, -2.277], [-1.594, 2.761, -0.32], [0.0, 0.0, -0.32], [1.594, 2.761, -0.32], [-3.188, 3.682, 0.32], [3.188, 3.682, 0.32], [0.0, 3.682, 0.32], [-3.188, 3.682, 2.277], [3.188, 3.682, 2.277], [0.0, 3.682, 2.277], [-1.594, 2.761, 2.917], [0.0, 0.0, 2.917], [1.594, 2.761, 2.917], [-1.588, 2.766, 4.865], [0.001, -0.0, 4.868], [1.59, 2.767, 4.868], [-3.184, 3.684, 5.497], [3.187, 3.686, 5.497], [-0.002, 3.685, 5.526], [-3.199, 3.667, 7.444], [3.203, 3.674, 7.444], [-0.003, 3.697, 7.493], [-0.0, 5.526, 8.079], [1.606, 2.761, 8.074], [-1.605, 2.76, 8.1], [1.631, 2.516, 9.989], [-1.628, 2.512, 10.026], [0.008, 0.586, 10.098], [2.474, 3.77, 11.964], [-2.472, 3.782, 11.967], [-0.016, 2.453, 12.051], [0.021, 5.018, 12.212], [-1.589, 2.429, 14.147], [3.183, 2.39, 14.208], [0.866, 3.769, 14.228], [0.812, 1.042, 14.227], [0.02, 5.168, 16.32], [2.433, 3.796, 16.358], [-2.371, 3.789, 16.355], [0.014, 2.417, 16.355], [-1.572, 2.416, 18.505], [0.817, 1.024, 18.507], [0.821, 3.797, 18.506], [3.22, 2.411, 18.51], [0.023, 5.173, 20.663], [2.414, 3.795, 20.665], [-2.366, 3.793, 20.666], [0.021, 2.41, 20.665], [-1.573, 2.414, 22.804], [0.823, 1.02, 22.822], [0.809, 3.797, 22.822], [3.22, 2.422, 22.822]]}, "structure_relaxed_in_r2scan": {"lattice_angstrom": [[4.783, 2.761, 0.0], [-4.783, 2.761, 0.0], [1.619, -1.271, 40.191]], "species": ["Mo", "Rh", "Rh", "Rh", "Rh", "Rh", "Rh", "Mo", "Ga", "Ga", "Ga", "N", "N", "N", "Ga", "Ga", "Ga", "N", "N", "N", "Ga", "Ga", "Ga", "N", "N", "N", "Ga", "Ga", "Ga", "N", "N", "N", "Ga", "Ga", "Ga", "N", "N", "N", "Ga", "Ga", "Ga", "N", "N", "N", "Ga", "Ga", "Ga", "N", "N", "N", "Ga", "Ga", "Ga", "N", "N", "N", "Ga", "Ga", "Rh", "Rh", "Rh", "Rh", "Ga", "Mo", "Rh", "Rh", "Rh", "Mo", "Rh", "Rh", "Rh", "Mo", "Rh", "Rh", "Rh", "Mo", "Rh", "Rh", "Rh", "Mo", "Rh", "Rh", "Rh"], "cartesian_positions_angstrom": [[-1.59, 0.922, -15.163], [-3.981, 2.309, -15.248], [0.808, 2.294, -15.247], [-1.607, 3.676, -15.247], [1.603, 3.671, -13.12], [3.991, 2.309, -13.126], [-0.809, 2.303, -13.122], [-3.18, 3.677, -13.102], [1.61, 2.809, -10.738], [-1.562, 2.724, -10.734], [4.734, 2.752, -10.74], [1.594, 0.921, -10.151], [-0.0, 3.682, -10.03], [3.189, 3.681, -9.99], [1.594, 0.92, -8.131], [0.0, 3.682, -8.091], [-1.594, 0.92, -8.071], [-4.77, 2.764, -7.461], [-1.603, 2.77, -7.461], [1.59, 2.748, -7.461], [-1.599, 2.766, -5.507], [0.006, 0.001, -5.506], [1.592, 2.754, -5.506], [-3.188, 3.681, -4.863], [3.188, 3.681, -4.876], [-0.0, 3.681, -4.873], [-3.188, 3.682, -2.917], [3.188, 3.682, -2.917], [0.0, 3.682, -2.917], [-1.594, 2.761, -2.277], [0.0, 0.0, -2.277], [1.594, 2.761, -2.277], [-1.594, 2.761, -0.32], [0.0, 0.0, -0.32], [1.594, 2.761, -0.32], [-3.188, 3.682, 0.32], [3.188, 3.682, 0.32], [0.0, 3.682, 0.32], [-3.188, 3.682, 2.277], [3.188, 3.682, 2.277], [0.0, 3.682, 2.277], [-1.594, 2.761, 2.917], [0.0, 0.0, 2.917], [1.594, 2.761, 2.917], [-1.588, 2.764, 4.868], [0.002, -0.005, 4.871], [1.591, 2.764, 4.871], [-3.184, 3.682, 5.497], [3.188, 3.684, 5.497], [-0.0, 3.68, 5.528], [-3.2, 3.663, 7.446], [3.21, 3.669, 7.445], [-0.001, 3.7, 7.499], [0.004, 5.53, 8.084], [1.608, 2.759, 8.078], [-1.602, 2.756, 8.104], [1.656, 2.532, 9.988], [-1.658, 2.516, 10.025], [0.02, 0.589, 10.14], [2.476, 3.8, 11.985], [-2.447, 3.83, 11.977], [-0.01, 2.451, 12.067], [0.03, 5.018, 12.235], [-1.6, 2.435, 14.118], [3.181, 2.394, 14.229], [0.85, 3.769, 14.259], [0.809, 1.039, 14.245], [0.022, 5.163, 16.323], [2.432, 3.792, 16.37], [-2.37, 3.788, 16.369], [0.014, 2.41, 16.37], [-1.569, 2.41, 18.498], [0.819, 1.028, 18.509], [0.821, 3.788, 18.508], [3.218, 2.406, 18.515], [0.024, 5.169, 20.661], [2.412, 3.787, 20.653], [-2.369, 3.79, 20.654], [0.02, 2.405, 20.653], [-1.567, 2.409, 22.81], [0.822, 1.026, 22.8], [0.816, 3.786, 22.799], [3.219, 2.412, 22.796]]}}], "notes_on_the_results": {"notes": ["in its cell the two crystals have mixed, so the interface isn't abrupt: the barrier there is that of the mixed layer found, and not of the contact's own crystal and face, and the interface energy includes the heat of that reaction, as far as this thin cell and short search let it go", "the search could add or remove atoms at the chemical potentials given, as if from a reservoir, and the interface energy includes what that gained; had the two crystals been their only source, with pure elements left over, the same cells would give 2.07 J/m², or less if those elements reacted in turn"]}, "run_times": ["structure search with the learned potential PET-MAD (83 atoms): 322 s on 16 vCPUs (Intel Xeon).", "r²SCAN relaxation in our DFT code (83 atoms): 156 s on 16 vCPUs (AMD EPYC).", "r²SCAN single point in our DFT code (83 atoms): 334 s on 16 vCPUs (AMD EPYC)."]}